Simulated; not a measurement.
{"formula": "Sc3CuSe", "space_group": "C2/m", "property": "electric field gradients and quadrupole couplings", "method": {"name": "r²SCAN", "program": "dft", "known_error": "In our tests on 74 crystals, none a known magnet or with a U, 83 quadrupole couplings lay typically 10% from the measured ones, but small ones can be far off, and in four salts with nearly degenerate d orbitals Fe's Mössbauer splittings were mostly 1.6 to 3 times too large."}, "notes": ["The gradients are for atoms at rest. Vzz is the tensor's principal value of largest size. A coupling is the size of eQVzz/h, for the isotope's tabulated quadrupole moment Q (Stone, IAEA, INDC(NDS)-0833, 2021). A site's number counts its element's sites in the structure's order.", "The gradients are those of the magnetic state, whose order, uneven filling of the orbitals or slight distortion can give a site a gradient or an asymmetry that the structure's symmetry forbids. Where it makes a site's atoms differ, the largest is given. An NQR line leaves out the hyperfine field of that order, which would split it.", "The remaining notes are on the crystal's structure and ground state.", "r²SCAN can give a metal moments that are too large, or that the real one lacks, and can choose the wrong order."], "caution": "Some of these results are doubtful; see the notes after them.", "values": {"sites": {"Sc1": {"Vzz_1e21_V_per_m2": -1.2, "asymmetry": 0.28, "isotope": "45Sc", "quadrupole_coupling_size_MHz": 6.39, "highest_NQR_line_MHz": 1.36}, "Sc2": {"Vzz_1e21_V_per_m2": -2.1, "asymmetry": 0.09, "isotope": "45Sc", "quadrupole_coupling_size_MHz": 11.2, "highest_NQR_line_MHz": 2.39}, "Sc3": {"Vzz_1e21_V_per_m2": 4.36, "asymmetry": 0.35, "isotope": "45Sc", "quadrupole_coupling_size_MHz": 23.2, "highest_NQR_line_MHz": 4.91}, "Cu": {"Vzz_1e21_V_per_m2": -4.91, "asymmetry": 0.12, "Vzz_axis": "at 47° to its shortest bond (to Cu)", "isotope": "63Cu", "quadrupole_coupling_size_MHz": 26.1, "highest_NQR_line_MHz": 13.1}, "Se": {"Vzz_1e21_V_per_m2": 5.76, "asymmetry": 0.12}}}, "structure": {"cell": {"a": 19.762, "b": 3.595, "c": 5.64, "beta": 98.09}, "sites": [["Sc", "4i", 0.0025, 0, 0.2529], ["Sc", "4i", 0.1929, 0, 0.1165], ["Sc", "4i", 0.3717, 0, 0.4294], ["Cu", "4i", 0.23, 0, 0.6237], ["Se", "4i", 0.4136, 0, 0.9617]], "relaxed_in": "r²SCAN", "starting_structure": "a calculated one from the Alexandria database"}, "ground_state": {"method": "r²SCAN", "program": "dft", "energy_above_hull_meV_per_atom": 82, "magnetic_order": "antiferromagnetic"}, "notes_on_the_results": {"notes": ["By Löwdin's projections, Cu's d orbitals hold 9.67 electrons, and dxy + dx²−y² − (dxz + dyz)/2 − dz² is 0.00, with z along the axis of Vzz. These counts move charge from anions to cations, so they compare only between sites with like neighbours, and to about 0.03 electron. A positive imbalance makes Vzz more positive, but uneven p orbitals, which aren't counted, often outweigh it.", "At Sc1, Sc2, Sc3 and Se, a coarser mesh of k-points may change the gradient by up to a quarter, or by 0.04 × 10²¹ V/m² where it is small."]}, "run_times": {"this_property": ["r²SCAN single point with electric field gradients, 2 runs (20 atoms, spin-polarised): 1.9 min (540 k-points) and 2.1 min (240 k-points) on 16 vCPUs.", "r²SCAN single point (20 atoms, 240 k-points, spin-polarised): 2.1 min on 16 vCPUs (Intel Xeon).", "Together these used 96 vCPU-minutes."]}}